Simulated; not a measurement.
{"title": "I₂ breaking the Si–Si dimer bond of (*Si)₂(*SiI)SiI, on Si(100)-(2×1), with one I on each dimer atom", "sort": "cleavage of a dimer bond", "process": "chemical etching, by neutral molecules or atoms in a vacuum, with no ions, light or solvent", "equation": "(*Si)₂(*SiI)SiI + I₂(g) → (*Si)₂SiI₂ + *SiI₂", "notation": "A star marks an atom that is bound to the rest of the solid, a dot a dangling bond, and (g) one molecule or atom in the gas.", "surface": "Si(100)-(2×1), with one I on each dimer atom. It was made from the H-ended face, with I in place of each H.", "molecules": ["I₂, iodine"], "series": [{"series": "A molecule breaks one of a surface atom's bonds (the proton's relay: none; the surface: Si(100)-(2×1), with one I on each dimer atom; the site: 1; the bond: to *SiI (a dimer bond); the atom's end groups: I; the atom's bonds to the solid: 3)", "what_changes": "the etchant", "here": "I₂"}, {"series": "A molecule breaks one of a surface atom's bonds (the etchant: I₂; the proton's relay: none; the surface: Si(100)-(2×1), with one I on each dimer atom; the site: 1; the atom's end groups: I; the atom's bonds to the solid: 3; the kind of bond: one to the solid)", "what_changes": "the bond", "here": "to *SiI (a dimer bond)"}, {"series": "A molecule breaks one of a surface atom's bonds (the etchant: I₂; the proton's relay: none; the atom's end groups: I; the atom's bonds to the solid: 3; the kind of bond: one to the solid)", "what_changes": "the surface and its site, and where an atom has unlike bonds the one that breaks", "here": "Si(100)-(2×1), with one I on each dimer atom; site 1; (*Si)₂(*SiI)SiI; bond to *SiI (a dimer bond)"}, {"series": "A molecule breaks one of a surface atom's bonds (the etchant: X₂; the proton's relay: none; the surface: Si(100)-(2×1), with one X on each dimer atom; the site: 1; the bond: to *SiX (a dimer bond); the atom's end groups: X; the atom's bonds to the solid: 3)", "what_changes": "the halogen X", "here": "I"}], "method": {"slab": "The slab was cut from the bulk crystal, with 7 atomic layers and an H-capped back. The lowest 2 layers and their H are held. For this record DFT relaxed all but the 32 held atoms of the slab's 80 (Si₅₆H₁₆I₈), in a periodic cell of 10.87 by 10.87 Å at 90° (1.18 nm²) that is 30 Å high.", "dft": "Plane-wave PAW DFT, with a cutoff of 510 eV (around which the plane waves fade out), a 2×2 mesh of k-points shifted from Γ by 0.5 and 0.5 of a step, Gaussian smearing of 0.01 eV and a dipole correction. Each gas is one molecule in a box, at the same cutoff. Structures were converged on r²SCAN+rVV10's own forces, to 0.03 eV/Å unless a doubt says otherwise, by our optimiser, in which a learned potential only chooses the next point. Each energy is then a single point with a search for lower electronic states, magnetic ones included. The values in HSE06-D3(BJ), rev-vdW-DF2 and RPBE are such single points on r²SCAN+rVV10's structures, and not those methods' own minima or saddles. RPBE has no dispersion term, so can put a state that dispersion binds, as it does a large adsorbed molecule, far too high.", "search": "Paths were searched with the potential PET-MAD (PET-MAD-S 1.6, learned from r²SCAN without spin), with D3(BJ) added. From 1 choice of reacting atoms it relaxed 102 poses with the bonds half made, tried to climb from 9 of them to saddles, and drove the bonds from 26 other starts, and found 2 paths, repeats included. 4 of the lowest paths were then tried in DFT. The record gives one that runs downhill from the gas if there is one, and otherwise the lowest, preferring those without side reactions. Each saddle has a negative curvature in DFT, and was followed down on both sides. A lower path, or another reaction altogether, may exist. Any barrier between the gas and the path's start wasn't searched for in DFT. Beside those counts, a second search from 27 new starts, with another learned potential, offered DFT two further paths. The path that is given came from it. Paths that begin after some other reaction were refused. That was so for 7 of the first search's tries, so another reaction may come first. The lowest product was also sought by a second search, from new starts.", "zero_point_terms": "They are harmonic, from the vibrations of 11 atoms at and around the reacting bonds, with all the others held.", "warnings": "The optimiser's points go through the program's interface for dynamics, which can warn of a trajectory's energy whenever the search jumps to an unrelated structure. A real change of electronic state at a given structure shows against its single point, and is then listed as a doubt."}, "known_errors": ["Where 17 saddles from the same search were set against experiments, mostly for small molecules on silicon and metals, r²SCAN+rVV10's energy from the gas was off by 0.38 eV on average (70% of their mean size), and too low in 16. Against seven measured activation energies of eliminations from silanes, halodisilanes and germanes in the gas, r²SCAN+rVV10 with zero-point terms was off by 0.18 eV on average (8%), and missed our mark on the changes between like reactions (0.28 eV off, or about 100% of their mean size). On those molecules ωB97M-V (7%) and CCSD(T) (5%) met our marks. The highest step of one atom's removal didn't predict the measured activation energies of eight whole etches of Si and SiO₂, and missed our mark. Three of those, all by halogens or their atoms, had a stage for which no path to a stable product was found, and the other five were off by 0.8 eV on average (about 80%).", "In a random 44 steps with a whole barrier, a harder search from another seed moved that by a mean 0.04 eV (3%), and lowered no highest saddle by over 0.05 eV, but in two it found only a barrier 0.3 or 0.5 eV (5 or 48%) higher. Of eight with a partial or stray path, it lowered one by 1.05 eV (75% of those barriers' mean). Of 11 with no barrier, it gave a saddle in one. ", "Energies are electronic ones, extrapolated to no smearing, with no zero-point, thermal or entropy terms and no spin–orbit coupling. They hold for this slab and coverage, and the slab's size wasn't varied for this case."], "doubts": ["In this step both of the molecule's halves form new bonds. A step in which one atom is taken and the rest escapes as a radical wasn't searched, and may be easier.", "This face is ideally flat, whereas an etched wafer is rougher.", "Some of these results are doubtful; see the notes after them."], "reacting_bonds": {"mechanism_searched": "The reacting Si atom gains I, and the Si atom from which it parts gains I.", "site_and_mechanism": "directly", "bonds_to_form": ["Si49–I81", "Si52–I82"], "bonds_to_break": ["I81–I82", "Si49–Si52"]}, "outcome": "Two saddles were found on the path.", "values": [{"quantity": "barrier, with further reactions", "definition": "The energy of saddle 2 less that of the path's start. It's the path's largest rise from a minimum to a later saddle. It isn't that of the equation as written, since other bonds have changed too (in saddle 2, Si44–Si52 parted or parting).", "eV": {"r²SCAN+rVV10": 3.21, "HSE06-D3(BJ)": 2.92, "rev-vdW-DF2": 2.79, "RPBE": 3.96}, "agreement": "The slab's 3 methods with dispersion span 0.42 eV, or 13% of r²SCAN+rVV10's value.", "zero_point_term_to_add_eV": {"r²SCAN+rVV10": -0.02}}, {"quantity": "saddle's energy from the gas, with further reactions", "definition": "The energy of saddle 2 less that of the reactants apart. It's negative where the saddle lies below the gas's level. It isn't that of the equation as written, since other bonds have changed too (in saddle 2, Si44–Si52 parted or parting).", "eV": {"r²SCAN+rVV10": 2.84, "HSE06-D3(BJ)": 2.47, "rev-vdW-DF2": 2.43, "RPBE": 3.95}, "agreement": "The slab's 3 methods with dispersion agree on the sign, and span 0.41 eV, or 14% of r²SCAN+rVV10's value. RPBE, without dispersion, has the same sign as r²SCAN+rVV10.", "zero_point_term_to_add_eV": {"r²SCAN+rVV10": -0.02}}, {"quantity": "reverse barrier, with further reactions", "definition": "The energy of saddle 2 less that of the path's end. It's the largest such rise on the way back from the path's end. It isn't that of the equation as written, since other bonds have changed too (in saddle 2, Si44–Si52 parted or parting; in the path's end, Si44–I76 formed, and Si44–Si52 parted).", "eV": {"r²SCAN+rVV10": 0.61, "HSE06-D3(BJ)": 0.76, "rev-vdW-DF2": 0.57, "RPBE": 0.61}, "agreement": "The slab's 3 methods with dispersion span 0.19 eV, or 31% of r²SCAN+rVV10's value.", "zero_point_term_to_add_eV": {"r²SCAN+rVV10": 0.0}}, {"quantity": "adsorption energy", "definition": "The energy of the path's start less that of the reactants apart. It's negative where the gas binds, before it reacts. Only places near the reacting sites were searched.", "eV": {"r²SCAN+rVV10": -0.37, "HSE06-D3(BJ)": -0.45, "rev-vdW-DF2": -0.36, "RPBE": -0.02}, "agreement": "The slab's 3 methods with dispersion agree on the sign, and span 0.09 eV, or 24% of r²SCAN+rVV10's value.", "zero_point_term_to_add_eV": {"r²SCAN+rVV10": 0.01}}, {"quantity": "reaction energy, with further reactions", "definition": "The energy of the path's end less that of the reactants apart. It's negative where the step releases energy. The product is the minimum in which this path ends, and may not be the lowest. It isn't that of the equation as written, since other bonds have changed too (in the path's end, Si44–I76 formed, and Si44–Si52 parted).", "eV": {"r²SCAN+rVV10": 2.24, "HSE06-D3(BJ)": 1.71, "rev-vdW-DF2": 1.86, "RPBE": 3.34}, "agreement": "The slab's 3 methods with dispersion agree on the sign, and span 0.53 eV, or 24% of r²SCAN+rVV10's value. RPBE, without dispersion, has the same sign as r²SCAN+rVV10.", "zero_point_term_to_add_eV": {"r²SCAN+rVV10": -0.01}}], "notes": ["Where two minima follow each other on the path, the saddle between them wasn't located. They can differ in conformation or in bonding.", "No rate is given, since the barrier or the vibrations that were calculated don't support one.", "HSE06-D3(BJ)'s values are less sure, since the program warned of the path's end (dispersion reference change)."], "states": {"about": "All of these are r²SCAN+rVV10's, unless a key names another method. An atom's number is its place in the cell, and a bonded neighbour is any atom within about 1.3 times the sum of the covalent radii, which at a saddle can be a mere contact. Energies count from the surface before the step, with any arriving gas far away. An imaginary wavenumber is from DFT's curvature along a direction that the optimiser's model gave, so its size is a lower limit. Bader's charges are left out where their basins were doubtful, and on a slab with covalent bonds between like atoms, where their signs can mislead. Löwdin's are on another scale, and are too positive by the electrons that their orbitals miss, as their mean shows. A slab's gap and edges are those of the whole thin slab at its k-points, surface states and underside included, so they aren't the material's own. Those points omit Γ, so they can overstate even the slab's gap, and serve only to compare states. Where a molecule has no bound empty level, its LUMO is a state of its box. The dipole is the whole cell's, and is positive where its positive end is on top.", "in_order": [{"state": "the surface before the step", "is": "a minimum", "lengths_Å": {"Si49–Si52": 2.41}, "bonded_neighbours_Å": {"Si49": "Si48 2.33, Si41 2.33, Si52 2.41, I73 2.45", "Si52": "Si44 2.38, Si43 2.38, Si49 2.41, I76 2.46"}, "loewdin_charges_e": {"Si49": 0.17, "Si52": 0.17, "mean of all atoms": 0.04}, "gap_eV": {"r²SCAN+rVV10": 1.4, "HSE06-D3(BJ)": 1.84}, "band_edges_from_the_vacuum_eV": {"r²SCAN+rVV10": {"highest_filled": -5.54, "lowest_empty": -4.14}, "HSE06-D3(BJ)": {"highest_filled": -5.84, "lowest_empty": -4.0}}, "dipole_e_Å": -0.29}, {"state": "the arriving gas", "is": "a molecule of I₂", "lengths_Å": {"I81–I82": 2.67}, "bonded_neighbours_Å": {"I81": "I82 2.67", "I82": "I81 2.67"}, "loewdin_charges_e": {"I81": 0.04, "I82": 0.04, "mean of all atoms": 0.04}, "homo_lumo_gap_eV": {"r²SCAN+rVV10": 2.19, "HSE06-D3(BJ)": 2.99}}, {"state": "the path's start", "is": "a minimum", "energy_eV": -0.37, "lengths_Å": {"Si49–I81": 5.9, "Si52–I82": 7.95, "I81–I82": 2.71, "Si49–Si52": 2.4}, "bonded_neighbours_Å": {"Si49": "Si41 2.38, Si48 2.38, Si52 2.40, I73 2.46", "Si52": "Si44 2.33, Si43 2.33, Si49 2.40, I76 2.47", "I81": "I82 2.71", "I82": "I81 2.71"}, "loewdin_charges_e": {"Si49": 0.17, "Si52": 0.16, "I81": 0.01, "I82": -0.05, "mean of all atoms": 0.04}, "gap_eV": {"r²SCAN+rVV10": 1.4, "HSE06-D3(BJ)": 1.84}, "dipole_e_Å": -0.59}, {"state": "saddle 1", "is": "a saddle", "energy_eV": 1.65, "lengths_Å": {"Si49–I81": 2.73, "Si52–I82": 5.49, "I81–I82": 2.89, "Si49–Si52": 2.77}, "angles_deg": {"I82–I81–Si49": 147, "Si52–Si49–I81": 60, "I81–I82–Si52": 14, "Si49–Si52–I82": 73}, "imaginary_wavenumber_per_cm": 27, "bonded_neighbours_Å": {"Si49": "Si48 2.34, Si41 2.36, Si52 2.77, I73 2.48, I81 2.73", "Si52": "Si44 2.32, Si43 2.35, Si49 2.77, I76 2.47, I81 2.77", "I81": "Si49 2.73, Si52 2.77, I82 2.89", "I82": "I81 2.89"}, "loewdin_charges_e": {"Si49": 0.17, "Si52": 0.13, "I81": 0.29, "I82": -0.26, "mean of all atoms": 0.04}, "gap_eV": {"r²SCAN+rVV10": 1.24, "HSE06-D3(BJ)": 1.7}, "dipole_e_Å": -0.61}, {"state": "intermediate 1", "is": "a minimum", "energy_eV": 1.37, "lengths_Å": {"Si49–I81": 2.56, "Si52–I82": 5.71, "I81–I82": 3.14, "Si49–Si52": 3.52}, "other_bonds_since_the_reactants": "Si52–I81 formed"}, {"state": "intermediate 2", "is": "a minimum", "energy_eV": 1.37, "lengths_Å": {"Si49–I81": 2.6, "Si52–I82": 4.51, "I81–I82": 3.14, "Si49–Si52": 3.52}, "other_bonds_since_the_reactants": "Si52–I81 formed"}, {"state": "saddle 2", "is": "a saddle", "energy_eV": 2.84, "lengths_Å": {"Si49–I81": 2.58, "Si52–I82": 3.41, "I81–I82": 3.32, "Si49–Si52": 4.11}, "angles_deg": {"I82–I81–Si49": 171, "Si52–Si49–I81": 37, "I81–I82–Si52": 45, "Si49–Si52–I82": 102}, "imaginary_wavenumber_per_cm": 175, "bonded_neighbours_Å": {"Si49": "Si48 2.31, Si41 2.34, I73 2.44, I81 2.58", "Si52": "Si43 2.45, I76 2.54, I81 2.55, I75 2.99", "I81": "Si52 2.55, Si49 2.58, I82 3.32", "I82": "I81 3.32"}, "loewdin_charges_e": {"Si49": 0.18, "Si52": 0.15, "I81": 0.38, "I82": -0.48, "mean of all atoms": 0.04}, "gap_eV": {"r²SCAN+rVV10": 0.82, "HSE06-D3(BJ)": 1.15}, "dipole_e_Å": -0.65, "other_bonds_since_the_reactants": "Si44–I76 and Si52–I75 formed, and Si44–Si52 parted"}, {"state": "the path's end", "is": "a minimum", "energy_eV": 2.24, "lengths_Å": {"Si49–I81": 2.52, "Si52–I82": 2.71, "I81–I82": 3.49, "Si49–Si52": 4.62}, "bonded_neighbours_Å": {"Si49": "Si48 2.32, Si41 2.35, I73 2.44, I81 2.52", "Si52": "I82 2.71, I76 2.75, I75 2.78, I81 2.80, I79 3.06, Si43 2.80", "I81": "Si49 2.52, Si52 2.80", "I82": "Si52 2.71"}, "loewdin_charges_e": {"Si49": 0.23, "Si52": 0.08, "I81": 0.17, "I82": -0.25, "mean of all atoms": 0.04}, "gap_eV": {"r²SCAN+rVV10": 0.91, "HSE06-D3(BJ)": 1.26}, "dipole_e_Å": -0.35, "other_bonds_since_the_reactants": "Si44–I76, Si52–I75, Si52–I79 and Si52–I81 formed, and Si44–Si52 parted"}]}, "structures": {"about": "Positions in Å of the reacting groups and the atoms that hold them, with the vacuum along +z. The minima and saddles are r²SCAN+rVV10's. The slab is periodic in its plane, so two bonded atoms may be printed a cell apart.", "the path's start": "Si41 4.12 6.70 13.72; Si43 3.98 1.40 13.71; Si44 6.76 4.18 13.71; Si48 1.45 4.03 13.73; Si49 3.28 4.87 15.00; Si52 4.98 3.18 14.82; I73 3.13 5.02 17.44; I75 2.39 0.38 17.44; I76 5.97 2.15 16.83; I79 8.55 -0.39 17.46; I81 5.71 3.05 20.05; I82 5.71 3.51 22.72", "saddle 1": "Si41 4.14 6.72 13.67; Si43 3.98 1.45 13.64; Si44 6.73 4.24 13.68; Si48 1.43 3.91 13.65; Si49 3.04 5.04 14.91; Si52 5.06 3.14 14.87; I73 1.14 5.81 16.31; I75 3.14 0.66 17.27; I76 6.68 1.82 16.19; I79 8.03 -0.87 17.46; I81 4.38 4.44 17.22; I82 4.78 5.03 20.01", "saddle 2": "Si41 4.11 6.74 13.61; Si43 4.15 1.47 13.72; Si44 6.63 4.06 13.84; Si48 1.40 3.93 13.66; Si49 2.86 5.23 14.89; Si52 5.32 2.06 15.79; I73 1.23 6.19 16.43; I75 3.25 0.38 17.14; I76 7.74 2.72 16.22; I79 7.50 -0.58 17.15; I81 4.15 4.08 16.81; I82 5.49 2.20 19.19", "the path's end": "Si41 4.14 6.72 13.68; Si43 4.19 1.60 13.90; Si44 6.99 4.29 13.71; Si48 1.39 3.96 13.63; Si49 2.86 5.19 14.92; Si52 5.07 1.48 16.55; I73 1.34 6.46 16.34; I75 2.72 0.17 17.26; I76 7.31 2.86 15.75; I79 7.56 -0.20 17.12; I81 3.96 4.03 16.87; I82 5.51 1.95 19.19"}, "notes_on_the_results": {"doubts": ["The layer is crowded, with a I of the reacting atom 3.75 Å from another atom's, and the energies include that strain or its relief.", "By the path's end, Si44–I76 formed, and Si44–Si52 parted too. The equation doesn't show that, and the energies include it.", "In the path's end I75 bridges Si51 and Si52, which the equation doesn't show.", "In the path's end I76 bridges Si44 and Si52, which the equation doesn't show.", "In the path's end I81 bridges Si49 and Si52, which the equation doesn't show."]}, "run_times": ["r²SCAN+rVV10 relaxation, with the learned potential PET-MAD choosing the steps, 7 runs (80 to 82 atoms): 57 to 232 s each on 16 vCPUs (AMD EPYC, Intel Xeon, Intel Xeon 6975P-C).", "r²SCAN+rVV10 single point, with a search for lower electronic states, 13 runs (80 to 82 atoms): 62 to 419 s each on 16 vCPUs (AMD EPYC, Intel Xeon).", "search for the step's paths with the learned potential PET-MAD and D3(BJ) (82 atoms): 5,154 s on 16 vCPUs (AMD EPYC).", "starts for a second search with the learned potential PET-MAD and D3(BJ) (82 atoms): 317 s on 8 vCPUs (AMD EPYC).", "searches for saddles and their ends with a learned potential, and not DFT (82 atoms): 125 s on one shared H100.", "single points on a second search's paths with the learned potential PET-MAD and D3(BJ) (82 atoms): 31 s on 4 vCPUs (Intel Xeon).", "r²SCAN+rVV10 relaxation of a molecule in the DFT code, with the learned potential PET-MAD choosing the steps (2 atoms): 13 s on 8 vCPUs (AMD EPYC).", "r²SCAN+rVV10 single point of a molecule in the DFT code, with a search for lower electronic states (2 atoms): 11 s on 8 vCPUs (AMD EPYC).", "r²SCAN+rVV10 search for saddles and their ends in the DFT code, with the learned potential PET-MAD choosing the steps (82 atoms): 1,175 s on 16 vCPUs (AMD EPYC).", "search for the lowest product with the learned potential PET-MAD and D3(BJ) (82 atoms): 225 s on 16 vCPUs (AMD EPYC).", "first guesses at the step's saddles with the learned potential PET-MAD and D3(BJ) (82 atoms): 365 s on 16 vCPUs (AMD EPYC).", "relaxations with a learned potential, and not DFT (82 atoms): 51 s on one shared H100.", "rev-vdW-DF2 single point of a molecule in the DFT code, with a search for lower electronic states (2 atoms): 9 s on 8 vCPUs (AMD EPYC).", "RPBE single point of a molecule in the DFT code, with a search for lower electronic states (2 atoms): 6 s on 8 vCPUs (AMD EPYC).", "HSE06-D3(BJ) single point of a molecule in the DFT code, with a search for lower electronic states (2 atoms): 19 s on 8 vCPUs (AMD EPYC 9755).", "rev-vdW-DF2 single point, with a search for lower electronic states (80 atoms): 95 s on 16 vCPUs (AMD EPYC).", "RPBE single point, with a search for lower electronic states (80 atoms): 49 s on 16 vCPUs (Intel Xeon).", "HSE06-D3(BJ) single point, with a search for lower electronic states (80 atoms): 228 s on 16 vCPUs (AMD EPYC).", "rev-vdW-DF2 single points on 4 structures in the DFT code, with a search for lower electronic states (82 atoms): 270 s on 16 vCPUs (AMD EPYC).", "RPBE single points on 4 structures in the DFT code, with a search for lower electronic states (82 atoms): 187 s on 16 vCPUs (AMD EPYC).", "HSE06-D3(BJ) single points on 4 structures in the DFT code, with a search for lower electronic states (82 atoms): 1,895 s on 16 vCPUs (Intel Xeon).", "r²SCAN+rVV10 force constants by finite differences in the DFT code, 5 runs (80 to 82 atoms): 864 to 1,227 s each on 16 vCPUs (AMD EPYC 9755, Intel Xeon 6975P-C).", "r²SCAN+rVV10 force constants by finite differences in the DFT code (2 atoms): 20 s on 8 vCPUs (AMD EPYC)."]}